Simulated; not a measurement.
{"formula": "Li4CrO4", "space_group": "Cmcm", "property": "magnetocrystalline anisotropy and orbital moments", "method": {"name": "r²SCAN with spin–orbit coupling, in the projected form, by second variation", "program": "dft", "known_error": "Our tests hardly cover such a crystal, and so don't give its error. r²SCAN has no unique form for spins that can tilt. On 60 random magnets with small cells, in the DFT code but with older PAW data and coarser k-meshes, the spin–orbit part in its multicollinear form, which we trust less, differed from the projected form's by a median of 21%, and had the other sign for 6. In the projected form, second variation came within 10% of self-consistent runs for 56 of the 58 of those that had both."}, "notes": ["These values belong to the calculated collinear order, which may well not be the real one, and another order would have others.", "The anisotropy is for 0 K, and includes the dipolar energy. We haven't tested the orbital moments against measurements.", "An element's sites are numbered as they come in the structure.", "The remaining notes are on the crystal's structure and ground state.", "In our tests on oxides, the gap in r²SCAN with a U missed measured ones by 0.5 eV on average, and was about as often too wide as too narrow.", "r²SCAN+U can choose the wrong magnetic order, or give one to a crystal that really has none."], "caution": "Some of these results are doubtful; see the notes after them.", "values": {"anisotropy_constant_MJ_per_m3": 0.0023, "anisotropy_energy_meV_per_magnetic_atom": 0.0012, "easy_axis": "c", "hard_axis": "b", "direction_is_clear_of_the_known_error": false, "spin_magnetisation_T": 0.27, "orbital_moments_μB": {"spins along c": {"Cr": -0.029, "O1": -0.001}, "spins along a": {"Cr": -0.03, "O1": 0.002}}}, "structure": {"cell": {"a": 7.798, "b": 7.312, "c": 6.056}, "sites": [["Li", "8e", 0.1605, 0, 0], ["Li", "8g", 0.1476, 0.2733, 0.25], ["Cr", "4c", 0, 0.6603, 0.25], ["O", "8f", 0, 0.2039, 0.505], ["O", "8g", 0.1968, 0.5373, 0.25]], "relaxed_in": "r²SCAN+U (U = 1 eV on Cr)", "starting_structure": "a calculated one from the Materials Project"}, "ground_state": {"method": "r²SCAN+U", "program": "dft", "energy_above_hull_meV_per_atom": 17, "magnetic_order": "ferromagnetic", "kind_of_order_is_decided_in_this_method": false}, "notes_on_the_results": {"notes": ["These values may be far off, even in sign, since it is an insulator whose Cr has 2 of one spin's d orbitals, and none of the other's, over 80% full.", "Spin–orbit coupling is added to the collinear state by second variation. In r²SCAN the spin moments within atomic spheres are Cr 1.51 μB. This calculation leaves out the U, so its moments and gap differ from the ground state's. Without spin–orbit coupling, and on a rough k-mesh, the gap is about 1.5 eV.", "The easiest direction comes out as c. Spins along a cost 0.0012 meV per magnetic atom more, and along b, the hardest, 0.0186. The barrier between the first two is K = 0.0023 MJ/m³. K is less than semilocal functionals usually miss by in an insulator, so which direction is easier isn't settled.", "In meV per magnetic atom, the energy along a less that along c is made of −0.0015 from spin–orbit coupling in second variation and +0.0027 from the dipolar fields between the atoms (without a sample's shape). Half the change in each element's spin–orbit energy is Li +0.0000, Cr −0.0015, O +0.0001. That splits what two elements cause together equally between them, and would add up to the first part if second order were exact.", "Orbital moments are means over a site's atoms, projected on orthogonalised (Löwdin) atomic orbitals, in second variation, and positive where parallel to the atom's spin.", "The anisotropy field 2|K|/M would be 0.0215 T and the hardness 0.20, but no field, magnetic hardness or energy product is given as a value, since K's sign isn't settled.", "The dipolar part is summed over the spin density of the run without spin–orbit coupling. It leaves out each atom's field on itself, taking an atom to be all the points that lie nearest to it. With touching spheres as the atoms, it would be +0.0036 meV per magnetic atom, in place of +0.0027.", "In its projected form, r²SCAN sees the spin density only along the direction that is being tested, so a tilt of the spins away from that direction has no exchange field.", "The finest k-mesh has 512 points, with a smearing of 0.05 eV. The directions are compared by their free energies at that smearing. The PAW data and the cutoff, of 594 eV, are the defaults of the DFT code.", "The remaining notes are on the crystal's structure and ground state.", "The magnetic order is undecided, since the lowest states are too close to rank with confidence.", "The gap depends on the order: in r²SCAN+U and on the same k-points, another state, with opposed spins and no net moment, has a gap that is 0.36 eV wider."]}, "run_times": {"this_property": ["r²SCAN single point (18 atoms, 64 k-points, spin-polarised): 11 s on 4 vCPUs (Intel Xeon).", "NumPy and SciPy, dipolar sum over the spin density: 10 s on 4 vCPUs (Intel Xeon).", "r²SCAN single point with force-theorem magnetic anisotropy, continued from the converged state, 2 runs (18 atoms, 64 k-points, spin-polarised): 31 s and 83 s (512-point k-mesh for the non-self-consistent bands) on 4 vCPUs (Intel Xeon).", "Together these used 9.0 vCPU-minutes."]}}